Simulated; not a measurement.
{"formula": "C4H12N4O7Zn", "space_group": "P-1", "property": "spin–orbit splittings at the band edges", "method": {"name": "r²SCAN with spin–orbit coupling", "program": "dft", "known_error": "In our tests on 11 semiconductors with no atom heavier than tellurium, r²SCAN's split-off energies were typically 5% under the measured ones (in Carrier and Wei, arXiv:cond-mat/0403409), while its gaps are usually too narrow, and its spin splittings have had only one test against measurement (Sakano et al., arXiv:1205.3005)."}, "notes": ["The bands, and so the gap, were made self-consistent with spin–orbit coupling, with no atom moved.", "The crystal has an inversion, which with time reversal keeps every level twofold, so no band's spins are split.", "Coordinates of k are in the reciprocal axes of the conventional cell.", "The remaining notes are on the crystal's structure and ground state.", "In a crystal of molecules, the gap in r²SCAN+rVV10 was typically 35 to 45% narrower than by G₀W₀ in our tests."], "structure": {"cell": {"a": 7.812, "b": 7.859, "c": 9.401, "alpha": 105.22, "beta": 101.84, "gamma": 115.42}, "sites": [["Zn", "2i", 0.0954, 0.2417, 0.3764], ["C", "2i", 0.0366, 0.3, 0.0623], ["C", "2i", 0.2577, 0.4243, 0.1687], ["C", "2i", 0.269, 0.9556, 0.9298], ["C", "2i", 0.3226, 0.0708, 0.8254], ["O", "2i", 0.0557, 0.8678, 0.8928], ["O", "2i", 0.1027, 0.4902, 0.6354], ["O", "2i", 0.1373, -0.0068, 0.3387], ["O", "2i", 0.2671, 0.3277, 0.6138], ["O", "2i", 0.2977, 0.5076, 0.8473], ["O", "2i", 0.3387, 0.8727, 0.3274], ["O", "2i", 0.4437, 0.1855, 0.3472], ["N", "2i", 0.201, 0.9281, 0.6573], ["N", "2i", 0.2222, 0.4452, 0.7026], ["N", "2i", 0.2725, 0.4833, 0.3358], ["N", "2i", 0.3107, 0.0177, 0.338], ["H", "2i", 0.0202, 0.2441, 0.9379], ["H", "2i", 0.0368, 0.6085, 0.9197], ["H", "2i", 0.2143, 1.0113, 0.5893], ["H", "2i", 0.2289, 0.5893, 0.3609], ["H", "2i", 0.2607, 0.8386, 0.6232], ["H", "2i", 0.2877, 0.1934, 0.8502], ["H", "2i", 0.3041, 0.8324, 0.9056], ["H", "2i", 0.3377, 0.5587, 0.1437], ["H", "2i", 0.3304, 0.3334, 0.1494], ["H", "2i", 0.3526, 0.0595, 0.0551], ["H", "2i", 0.4213, 0.5564, 0.407], ["H", "2i", 0.4849, 0.1397, 0.8471]], "relaxed_in": "r²SCAN+rVV10", "starting_structure": "a measured one from the Crystallography Open Database"}, "values": {"r²SCAN_gap_without_the_coupling_eV": 3.78, "r²SCAN_gap_with_the_coupling_eV": 3.78, "valence_top_at": "zone-boundary point k = (0.5, −0.5, 0.5)", "conduction_bottom_at": "zone-boundary point k = (0, 0.5, −0.5)", "valence_spin_splitting_meV": 0, "valence_spin_splitting_coefficient_α_eV_Å": 0, "conduction_spin_splitting_meV": 0, "conduction_spin_splitting_coefficient_α_eV_Å": 0}, "ground_state": {"method": "r²SCAN+rVV10", "program": "dft", "energy_above_hull_meV_per_atom": 434, "magnetic_order": "none"}, "notes_on_the_results": {"notes": ["Without the coupling, neither edge is a threefold level that lies clear of the other bands, so no split-off energy is given.", "The remaining notes are on the crystal's structure and ground state.", "Its volume ends 7% smaller than in the measured structure from which it began. The calculation leaves out thermal and zero-point expansion."]}, "run_times": {"this_property": ["r²SCAN single point, 2 runs (56 atoms): 5 s (3×3×3 k-mesh) and 43 s (100 k-points) on 16 vCPUs.", "r²SCAN single point with band energies, 3 runs (56 atoms, 3×3×3 k-mesh): from 10 s (bands at 59 k-points) to 16 s (bands at 107 k-points) on 16 vCPUs, summing to 36 s.", "r²SCAN+SOC single point with band energies (56 atoms, 3×3×3 k-mesh, with a search for the band edges over many further k-points): 39 s on 16 vCPUs (Intel Xeon).", "Together these used 33 vCPU-minutes."]}}